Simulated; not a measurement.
{"fragment": "CH2NC(CH3)NCH2", "formula": "C4H7N2", "face": "δ-Ni₂Si(100)", "about": "Part of a network of reactions for the thermal atomic layer deposition of Ni2Si on itself. The slab was cut from the crystal at rev-vdW-DF2's lattice (a = 5.016, b = 3.715, c = 7.040 Å), and is 6.9 Å thick, with its lowest 44% of atoms held and Ni outermost. In rev-vdW-DF2 it had the lowest surface energy, by only 1 to 3%, of 57 endings of 9 low-index faces that aren't polar, each in its smallest cell, at chemical potentials midway between those of the film's equilibria with its two neighbouring solids. In rev-vdW-DF2's tests of this slab with Cl, CO and an adatom, a finer k-mesh than the energies' moved an energy of adsorption by up to 0.007 eV (0.5%), a wider cell (where the site was the same) by 0.009 eV (0.7%), and more held layers by 0.07 eV (5.0%), where the percentages are of those energies' mean size. The film is taken to be this form of the crystal, though it may grow in another, or be amorphous.", "method": "Plane-wave PAW DFT. rev-vdW-DF2 made the structures and vibrations, from starts that learned potentials proposed, and r²SCAN+rVV10, optB88-vdW and RPBE are single points on those structures. optB88-vdW is close kin to rev-vdW-DF2, so their agreement shows little, and RPBE has no dispersion, so it binds large fragments too weakly. A star marks what is adsorbed. Each fragment is alone in its cell on a clean face, where a film that grows is crowded and rough. Energies are electronic, with no zero-point energy unless they say so. The slab is Ni48Si24, with its lowest 32 atoms held, in a cell of 1.05 nm² by 25 Å, with a dipole correction. Its k-mesh is 2×2 shifted for structures and 3×3 for energies, which are extrapolated from a Gaussian smearing of 0.2 eV. Each energy had a search for lower electronic states. rev-vdW-DF2's also tested for a magnet, and the other methods have spin only where it found one. Free molecules and solids were relaxed in rev-vdW-DF2 too, in cells and meshes of their own, and each method has one cutoff for them and the slab. Atoms count as bonded within 1.22 times the sum of their covalent radii plus 0.1 Å, and hollows of different stacking aren't told apart. Wavenumbers are with the slab held still, so by the reduced mass the stretch of a bond to one of its atoms is too low, by up to about half where that atom is much the lighter.", "search": "The learned potential PET-MAD relaxed 112 starts, which were made by docking it at random sites. It then tried 96 changes to the lowest. Another learned potential relaxed 144 more starts. DFT relaxed 5 of the proposed structures.", "known_errors": ["Against 9 binding energies of H, O and small molecules on Ru, Rh and Ir, derived from measurements, the mean absolute error was 0.33 eV (29% of the mean size) in rev-vdW-DF2, 0.49 (43%) in r²SCAN+rVV10, 0.33 (29%) in optB88-vdW and 0.29 (25%) in RPBE. In rev-vdW-DF2, all of them were too strong. RPBE's error is mostly that of NH₃ and two alkanes, which it binds too weakly or not at all. In rev-vdW-DF2, 7 differences between them of over 0.2 eV (0.61 on average) were 25% off, and 100% had the right sign. So rev-vdW-DF2 missed our pass mark (0.2 eV and 25%, with differences under 50% off and 85% right in sign). Trends between faces are barely tested. No measured case had a halogen, a precursor or a large ligand, or was on Mo or a compound.", "A random 75 early fragments were searched again, about three times as hard and from another seed. In rev-vdW-DF2 that found a state over 0.1 eV lower (3% of a mean formation energy) in 6 of them, by at most 0.8 eV. The larger ones among them had had about 50 to 65 starts on PET-MAD, where later ones have 112."], "formation_energy_eV": {"reaction": "4 CH4(g) + 2 NH3(g) → CH2NC(CH3)NCH2* + 7.5 H2(g)", "rev-vdW-DF2": 4.23, "r²SCAN+rVV10": 4.75, "optB88-vdW": 4.17, "RPBE": 6.38, "range": "2.21 eV, 45% of their mean size (0.58 eV without RPBE)", "signs": "agree"}, "in_rev-vdW-DF2": {"bonded": "C to 1 Ni (×2); N to 1 Si; N to 1 Ni", "bonds_to_the_slab_Å": {"C1–Ni(s)": [2.0], "N4–Si(s)": [1.84], "N10–Ni(s)": [1.95], "C11–Ni(s)": [2.04]}, "own_bonds_Å": {"C1–N4": 1.44, "N4–C5": 1.34, "C5–C6": 1.5, "C5–N10": 1.34, "N10–C11": 1.42}, "bader_charge_e": -0.9, "bader_charges_e": {"C1": 0.18, "N4": -1.4, "C5": 0.98, "C6": 0.02, "N10": -1.09, "C11": 0.22}, "work_function_eV": {"clean": 4.95, "with_it": 4.15}, "d_band_centre_of_the_bonded_atoms_when_clean_eV": -1.44, "largest_move_of_a_slab_atom_Å": 0.37, "poses_and_their_eV_above_it_on_the_structures_mesh": [["C to 1 Ni (×2); N to 1 Si; N to 1 Ni", 0.0], ["C to 1 Ni (×2); N to 1 Ni; N to 1 Si", 0.09], ["C to 1 Ni (×2); N to 1 Ni (×2)", 0.18], ["C to 1 Si; N to 1 Ni (×2); C to 1 Ni", 0.2], ["C to 1 Ni (×2); N to 1 Ni (×2)", 0.36]], "structure_Å": "C1 0.00 0.00 1.39; H2 0.68 -0.80 1.72; H3 -0.87 0.07 2.05; N4 0.71 1.24 1.20; C5 0.58 2.38 1.91; C6 -0.40 2.48 3.03; H7 -0.52 1.51 3.52; H8 -0.08 3.22 3.78; H9 -1.39 2.79 2.64; N10 1.35 3.41 1.50; C11 0.97 4.75 1.78; H12 0.18 4.87 2.54; H13 1.84 5.39 1.97; Ni(s) -0.46 -0.42 -0.51; Si(s) 1.16 1.35 -0.58; Ni(s) 2.59 3.14 0.03; Ni(s) 0.11 5.42 0.06"}, "run_times": ["a search for a fragment's poses with the learned potential PET-MAD (85 atoms): 715 s on 16 vCPUs (AMD EPYC).", "relaxations with a learned potential, and not DFT (85 atoms): 27 s on one shared H100.", "rev-vdW-DF2 relaxation of a slab, 6 runs (72 to 85 atoms): 23 to 502 s each on 16 vCPUs (AMD EPYC, Intel Xeon).", "rev-vdW-DF2 single point on a slab, with a search for lower electronic states, 3 runs (72 to 85 atoms): 17 to 258 s each on 16 vCPUs (AMD EPYC).", "r²SCAN+rVV10 single point on a slab, with a search for lower electronic states, 2 runs (72 to 85 atoms): 100 to 375 s each on 16 vCPUs (AMD EPYC, Intel Xeon).", "optB88-vdW single point on a slab, with a search for lower electronic states, 2 runs (72 to 85 atoms): 37 to 46 s each on 16 vCPUs (AMD EPYC).", "RPBE single point on a slab, with a search for lower electronic states, 2 runs (72 to 85 atoms): 30 to 57 s each on 16 vCPUs (AMD EPYC, Intel Xeon).", "rev-vdW-DF2 force constants of an adsorbate by finite differences in the DFT code, 3 runs (85 atoms): 436 to 573 s each on 16 vCPUs (AMD EPYC, Intel Xeon)."]}